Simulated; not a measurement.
{"material": "amorphous SiO₂/largely crystalline HfO₂ with an oxide layer of 50% Ca and 50% Y", "family": "dipole layers between amorphous silica and largely crystalline hafnia", "design": {"dopant": "Ca", "codopant": "Y", "share": 50}, "added_cations_1e14_per_cm2": {"Ca": 3.63, "Y": 3.63}, "method": "Learned potentials made this structure. NEP89 quenched the two films, and PET-MAD relaxed them, and then, with every mass set to 25 u, melted the middle of the stack at 5000 K, held it at 3200 K for 4.5 ps, cooled it to 1400 K in 9 ps and then to 100 K, and relaxed it. r²SCAN at 500 eV (PAW, Γ point, dipole correction) then relaxed it for up to 12 steps, towards 0.12 eV/Å. Atoms tagged 0 stayed where the potentials put them, and those tagged 2 moved as one body. The undoped stacks' and crystalline oxides' values were calculated beforehand in the DFT code, with the same PAW files. A threshold shift is the vacuum step of a blank, which is the same stack with a layer of HfO₂, less this stack's.", "check_against_measurements": "This method missed its check: for six elements, differences between mean shifts were 0.32 V off, where 0.25 was allowed and predicting no change gives 0.44. That supports a large change's direction, and not its size. The other quantities are unchecked. No measured shift was compared for Ca. Measured with Y alone, in other stacks: −0.14 V for 0.1 nm of its oxide, and −0.22 V for 0.7 nm (Zheng et al., IEEE Transactions on Electron Devices, 2022).", "limits": "There is no silicon channel, gate metal or fixed charge, and the layer was put at the interface by hand. The potentials have no explicit long-range electrostatics. PET-MAD's energies favour large dipoles more than r²SCAN's do, so it probably exaggerates differences between layers. The slab's free faces can set its gap. The melt's height is fixed by an assumed volume for each oxide, which the added thickness mostly repeats.", "note": "This is one small glass. Its step scatters from glass to glass by 0.6 to 1.2 V, depending on the layer, so only the mean of many is a prediction. A state's shares are as the DFT code divides it among the atoms, and another division would give other shares.", "zero_of_the_shifts": "The blank only adds HfO₂ to HfO₂, which should shift nothing, yet its vacuum step lies 0.26 ± 0.05 V from that of the stack with no layer, for an unknown cause. So the zero of these shifts is unsure by about that much, and those from the blank were mostly more negative than the measured ones.", "threshold_shift_of_all_cells_V": {"mean": -0.735, "standard_error": 0.08, "cells": 128, "mean_from_the_stack_with_no_layer": -0.47}, "r2SCAN": {"vacuum_step_hafnia_less_silica_eV": 0.81, "slab_gap_eV": 2.468, "highest_filled_state_shares": {"Si": 0.0, "O": 0.95, "Hf": 0.05, "Y": 0.0, "Ca": 0.0}, "lowest_empty_state_shares": {"Si": 0.4, "O": 0.55, "Hf": 0.0, "Y": 0.0, "Ca": 0.05}, "threshold_shift_V": -2.411, "largest_force_left_eV_per_angstrom": 0.05, "dopants": {"Ca": {"effective_coordination_number": 4.47, "oxygen_bond_angstrom": 2.339, "share_of_its_oxygens_on_Si": 0.8, "share_of_its_oxygens_on_Hf": 0.25}, "Y": {"effective_coordination_number": 5.35, "oxygen_bond_angstrom": 2.275, "share_of_its_oxygens_on_Si": 0.57, "share_of_its_oxygens_on_Hf": 0.52}}, "Si_O_Si_bridges": 39, "oxygens_on_one_Si": 17, "O_O_bonds": 0}, "structure_from_the_learned_potentials": {"cell_angstrom": [10.5, 10.5, 29.0], "elements": "Si Si Si Si O Si O O O O O O O O Si O Si O O O O Si Si O Si O Si Si O Si O Si O O Si O O Si Si O Si O O O Si O Si O O O O O O O O Si O O O Si O O O O O O Si O O O Si O O O O Hf Hf Hf O O Hf O Hf O Hf O O Hf O O Hf Hf O O Hf Hf O O Hf Hf O O O O Hf O O Hf O Hf O O Hf O O O O O O O Hf O O O O Hf Hf O O O O O Hf Hf O O O O O O O O Hf Hf O Y Y O Ca O O O Ca O O Y O Ca O Ca O Y", "tags": "101101010100101010011001100100000010100100011100110111110010110101011110122222222111122111122121111111221112212121212212111211212211122212122222111111111111111111", "positions_angstrom": [[4.571, 2.019, 14.168], [0.029, 0.477, 6.272], [2.384, 0.185, 12.666], [1.462, 0.804, 9.865], [0.359, 4.674, 5.633], [9.249, 1.672, 10.499], [9.82, 3.483, 7.655], [8.957, 1.538, 12.109], [0.684, 6.24, 7.843], [6.166, 1.722, 14.263], [0.181, 1.954, 5.621], [3.672, 9.9, 7.925], [9.872, 7.702, 10.036], [10.15, 7.222, 5.644], [4.832, 3.82, 9.608], [7.643, 7.976, 5.722], [10.238, 6.327, 9.146], [6.54, 6.491, 7.52], [8.519, 3.264, 5.352], [5.363, 10.489, 10.073], [9.671, 9.736, 13.358], [5.299, 6.483, 8.532], [2.772, 0.63, 7.323], [2.022, 4.099, 12.801], [9.911, 0.803, 13.349], [7.267, 3.893, 7.575], [9.726, 9.904, 8.793], [3.507, 4.214, 12.302], [4.418, 3.445, 8.024], [9.18, 8.419, 6.149], [9.658, 9.838, 5.473], [4.358, 3.107, 6.453], [4.987, 6.878, 5.441], [2.139, 1.494, 8.551], [8.4, 5.518, 15.029], [1.559, 10.446, 6.481], [3.748, 2.392, 15.467], [0.732, 6.16, 6.213], [6.57, 6.749, 5.932], [5.089, 7.993, 9.182], [3.713, 6.039, 6.104], [9.44, 8.628, 7.768], [3.912, 6.239, 7.708], [5.827, 2.851, 10.337], [4.729, 9.534, 9.072], [4.086, 5.732, 12.856], [8.556, 4.02, 8.53], [9.779, 0.637, 7.717], [1.093, 1.065, 13.214], [0.099, 6.961, 12.689], [2.232, 6.563, 5.711], [0.346, 1.839, 10.363], [5.509, 5.357, 9.632], [8.195, 6.291, 11.598], [8.539, 2.985, 9.826], [9.692, 6.678, 11.402], [7.074, 5.351, 5.282], [8.817, 5.601, 8.852], [9.714, 6.447, 15.25], [9.993, 3.36, 6.044], [7.058, 6.303, 14.568], [2.532, 0.467, 11.031], [3.708, 4.437, 5.756], [0.754, 9.889, 9.421], [3.584, 1.677, 6.364], [0.289, 5.619, 10.532], [7.146, 3.866, 5.95], [3.571, 4.135, 10.66], [3.786, 0.793, 13.311], [8.766, 0.181, 9.902], [3.74, 6.319, 14.501], [5.812, 2.971, 5.72], [2.347, 5.289, 18.027], [0.669, 6.636, 23.666], [7.672, 6.636, 23.658], [4.172, 0.017, 22.188], [5.921, 2.682, 23.288], [7.671, 0.019, 22.19], [5.921, 4.152, 21.896], [9.423, 6.681, 21.703], [9.42, 2.681, 23.295], [4.176, 8.019, 20.114], [4.021, 9.368, 18.646], [7.636, 2.758, 19.814], [0.702, 9.642, 18.075], [5.922, 6.68, 21.703], [9.422, 4.153, 21.904], [5.925, 6.976, 16.204], [2.556, 0.221, 18.052], [4.205, 5.444, 20.052], [7.792, 9.392, 18.263], [7.672, 5.267, 22.185], [7.667, 3.829, 23.716], [0.668, 5.864, 20.065], [0.672, 5.269, 22.191], [7.673, 4.192, 18.335], [4.257, 2.664, 19.303], [7.451, 7.922, 19.573], [0.652, 4.118, 17.943], [2.434, 1.698, 19.491], [0.845, 9.751, 16.106], [8.757, 4.411, 13.866], [2.418, 1.433, 21.706], [2.42, 9.405, 21.904], [9.391, 1.621, 19.507], [0.654, 0.267, 19.924], [2.183, 2.699, 17.716], [0.669, 0.019, 22.191], [5.923, 1.429, 21.705], [5.742, 6.743, 19.559], [2.417, 6.684, 21.707], [7.876, 4.525, 16.221], [4.171, 5.268, 22.187], [6.348, 2.675, 17.568], [4.173, 6.634, 23.661], [4.94, 7.76, 17.802], [9.42, 9.404, 21.899], [4.172, 3.827, 23.714], [4.156, 0.288, 20.11], [5.922, 9.402, 21.899], [5.96, 1.543, 19.456], [7.744, 0.227, 20.019], [7.585, 5.461, 20.043], [0.67, 1.387, 23.666], [0.609, 2.855, 19.643], [9.276, 6.715, 19.62], [2.421, 2.681, 23.291], [9.228, 2.826, 17.772], [7.67, 9.078, 23.716], [0.668, 9.079, 23.717], [9.766, 8.284, 18.526], [4.621, 3.2, 12.951], [2.541, 6.574, 19.576], [2.42, 7.932, 23.292], [4.172, 9.076, 23.715], [0.671, 3.829, 23.718], [9.425, 5.357, 18.196], [7.671, 1.386, 23.665], [2.134, 8.241, 18.525], [4.17, 1.385, 23.66], [2.421, 4.154, 21.902], [9.42, 1.432, 21.709], [5.921, 7.93, 23.288], [9.42, 7.93, 23.289], [4.352, 5.3, 15.596], [0.516, 4.86, 14.154], [0.344, 8.351, 14.528], [2.144, 9.128, 12.945], [2.185, 7.081, 12.019], [7.337, 8.295, 16.66], [6.063, 5.513, 17.862], [5.892, 10.364, 18.206], [1.505, 1.614, 15.793], [4.608, 7.645, 14.792], [9.584, 1.574, 14.713], [7.896, 2.395, 15.754], [9.33, 0.247, 17.923], [6.759, 5.154, 12.609], [2.137, 6.57, 14.374], [6.119, 1.283, 11.762], [0.681, 3.822, 15.96], [4.111, 3.819, 17.326]]}, "structure_after_r2SCAN": {"cell_angstrom": [10.5, 10.5, 29.0], "elements": "Si Si Si Si O Si O O O O O O O O Si O Si O O O O Si Si O Si O Si Si O Si O Si O O Si O O Si Si O Si O O O Si O Si O O O O O O O O Si O O O Si O O O O O O Si O O O Si O O O O Hf Hf Hf O O Hf O Hf O Hf O O Hf O O Hf Hf O O Hf Hf O O Hf Hf O O O O Hf O O Hf O Hf O O Hf O O O O O O O Hf O O O O Hf Hf O O O O O Hf Hf O O O O O O O O Hf Hf O Y Y O Ca O O O Ca O O Y O Ca O Ca O Y", "tags": "101101010100101010011001100100000010100100011100110111110010110101011110122222222111122111122121111111221112212121212212111211212211122212122222111111111111111111", "positions_angstrom": [[4.095, 1.908, 14.149], [0.029, 0.477, 6.272], [1.942, 0.116, 12.671], [1.384, 0.862, 9.866], [0.359, 4.674, 5.633], [9.09, 1.638, 10.434], [9.82, 3.483, 7.655], [8.626, 1.492, 11.982], [0.684, 6.24, 7.843], [5.673, 1.531, 14.224], [0.181, 1.954, 5.621], [3.672, 9.9, 7.925], [9.826, 7.768, 9.949], [10.15, 7.222, 5.644], [4.722, 3.814, 9.626], [7.643, 7.976, 5.722], [10.217, 6.353, 9.131], [6.54, 6.491, 7.52], [8.519, 3.264, 5.352], [5.212, 10.498, 10.165], [9.13, 9.656, 13.24], [5.299, 6.483, 8.532], [2.772, 0.63, 7.323], [1.592, 3.922, 12.561], [9.452, 0.706, 13.273], [7.267, 3.893, 7.575], [9.726, 9.904, 8.793], [3.101, 4.045, 12.145], [4.418, 3.445, 8.024], [9.18, 8.419, 6.149], [9.658, 9.838, 5.473], [4.358, 3.107, 6.453], [4.987, 6.878, 5.441], [2.139, 1.494, 8.551], [7.884, 5.33, 14.739], [1.559, 10.446, 6.481], [3.306, 2.456, 15.406], [0.732, 6.16, 6.213], [6.57, 6.749, 5.932], [5.105, 8.004, 9.151], [3.713, 6.039, 6.104], [9.44, 8.628, 7.768], [3.912, 6.239, 7.708], [5.764, 2.98, 10.458], [4.687, 9.529, 9.118], [3.645, 5.567, 12.665], [8.556, 4.02, 8.53], [9.779, 0.637, 7.717], [0.603, 0.977, 13.116], [-0.338, 6.97, 12.606], [2.232, 6.563, 5.711], [0.184, 1.838, 10.29], [5.38, 5.376, 9.67], [7.817, 6.551, 11.255], [8.433, 2.976, 9.772], [9.35, 6.788, 11.273], [7.074, 5.351, 5.282], [8.817, 5.601, 8.852], [9.173, 6.286, 15.064], [9.993, 3.36, 6.044], [6.548, 6.172, 14.35], [2.352, 0.567, 11.113], [3.708, 4.437, 5.756], [0.744, 9.913, 9.41], [3.584, 1.677, 6.364], [0.123, 5.673, 10.554], [7.146, 3.866, 5.95], [3.345, 4.008, 10.506], [3.202, 0.627, 13.564], [8.684, 0.134, 9.823], [3.259, 6.221, 14.248], [5.812, 2.971, 5.72], [1.678, 5.382, 17.665], [-0.003, 6.635, 23.326], [7.0, 6.634, 23.319], [3.5, 0.016, 21.848], [5.249, 2.68, 22.949], [7.0, 0.018, 21.85], [5.25, 4.151, 21.556], [8.752, 6.679, 21.363], [8.749, 2.68, 22.955], [3.518, 8.03, 19.741], [3.358, 9.391, 18.286], [7.008, 2.791, 19.536], [0.029, 9.671, 17.784], [5.251, 6.678, 21.363], [8.75, 4.151, 21.565], [5.397, 7.037, 15.866], [1.885, 0.28, 17.702], [3.552, 5.45, 19.646], [7.109, 9.419, 17.958], [7.0, 5.266, 21.846], [6.996, 3.828, 23.376], [0.0, 5.862, 19.702], [0.0, 5.268, 21.851], [7.064, 4.205, 18.006], [3.616, 2.685, 19.097], [6.786, 7.928, 19.236], [0.02, 4.147, 17.662], [1.799, 1.72, 19.206], [0.214, 9.775, 15.834], [8.316, 4.512, 13.378], [1.746, 1.431, 21.366], [1.748, 9.404, 21.565], [8.742, 1.652, 19.238], [-0.043, 0.274, 19.582], [1.596, 2.792, 17.496], [-0.002, 0.018, 21.852], [5.251, 1.428, 21.366], [5.094, 6.761, 19.215], [1.746, 6.682, 21.368], [7.376, 4.208, 15.811], [3.5, 5.266, 21.847], [5.705, 2.693, 17.371], [3.501, 6.633, 23.322], [4.321, 7.796, 17.433], [8.749, 9.402, 21.56], [3.5, 3.825, 23.374], [3.474, 0.274, 19.765], [5.25, 9.4, 21.559], [5.314, 1.57, 19.17], [7.084, 0.238, 19.695], [6.935, 5.473, 19.705], [-0.001, 1.385, 23.326], [-0.024, 2.872, 19.376], [8.607, 6.73, 19.285], [1.749, 2.68, 22.952], [8.656, 2.865, 17.562], [6.998, 9.076, 23.376], [-0.004, 9.078, 23.377], [9.08, 8.349, 18.228], [4.126, 2.954, 12.821], [1.874, 6.607, 19.236], [1.748, 7.93, 22.953], [3.5, 9.075, 23.376], [-0.0, 3.828, 23.379], [8.764, 5.415, 17.827], [7.0, 1.385, 23.325], [1.453, 8.29, 18.205], [3.499, 1.383, 23.321], [1.75, 4.152, 21.563], [8.749, 1.431, 21.369], [5.25, 7.928, 22.949], [8.748, 7.929, 22.949], [3.849, 5.304, 15.407], [0.032, 4.755, 13.866], [-0.253, 8.222, 14.436], [1.63, 9.065, 12.777], [1.778, 7.071, 11.891], [6.732, 8.443, 16.263], [5.57, 5.595, 17.48], [5.233, 10.406, 17.875], [1.096, 1.596, 15.633], [4.099, 7.591, 14.389], [9.044, 1.534, 14.565], [7.378, 1.986, 15.82], [8.549, 0.341, 17.509], [6.439, 5.23, 12.22], [1.656, 6.443, 14.13], [5.994, 1.338, 11.875], [0.116, 3.761, 15.688], [3.518, 3.916, 17.17]]}, "run_times": ["melt and quench of 2 cells with the learned potential PET-MAD, 64 runs (162 atoms): 2,284 to 5,014 s each on 4 vCPUs (AMD EPYC, Intel Xeon).", "r²SCAN relaxation, 128 runs (162 atoms): 101 to 951 s each on 16 vCPUs (AMD EPYC, Intel Xeon).", "HSE06 single point, 4 runs (162 atoms): 421 to 576 s each on 16 vCPUs (AMD EPYC)."]}